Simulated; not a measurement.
{"formula": "La2Rh2Au3", "space_group": "C2/m", "property": "relaxed structure and formation energy", "method": {"name": "r²SCAN", "program": "dft", "known_error": "On alloys and other crystals with few anions or none in our tests, it missed measured formation enthalpies by 0.05 eV per atom and volumes by 1.5% on average. Its competing phases and elements may have used any of our builds. Put on one zero, their energies agreed within 0.13 meV per atom in nine of ten, but about one magnetic run in fifty ended in another state."}, "notes": ["A learned potential took the relaxation's first steps, and DFT finished it. No distortion of lower symmetry was looked for, except any that an order of spins or orbitals brings, so the crystal may be unstable against one.", "The values with spin–orbit coupling rest on a further run, with no atom moved. All the others leave it out.", "The hull is built from a list of measured and predicted phases of these elements, in the same method. Most of those were relaxed by a learned potential and then loosely by DFT, which in a few left the potential's cell as it was.", "In our tests the cohesive energies of 22 transition metals missed by 0.4 eV per atom on average, and a compound carries its elements' errors in proportion.", "The states at the Fermi level are averaged over about 0.1 eV.", "A label such as Au1 counts that element's sites, in the structure's order.", "The formation energy is relative to double hcp La, fcc Rh and fcc Au.", "Our list of phases has no other structure of this formula, so none was compared."], "values": {"formation_energy_eV_per_atom": -0.679, "energy_above_hull_meV_per_atom": 77, "cohesive_energy_eV_per_atom": 4.82, "band_gap_eV": 0.0, "states_at_fermi_level_per_eV_per_atom": 0.43, "unenhanced_sommerfeld_coefficient_mJ_per_K2_per_mol_of_atoms": 1.0, "density_g_per_cm3": 12.03, "volume_Å3_per_atom": 21.19, "magnetic_order": "none", "formation_energy_with_spin_orbit_eV_per_atom": -0.68, "band_gap_with_spin_orbit_eV": 0.0, "states_at_fermi_level_with_spin_orbit_per_eV_per_atom": 0.42, "dimensions_of_bonding": 3, "is_polar": false, "nearest_neighbours_Å": {"Rh–Rh": 2.62, "La–Rh": 2.68, "Rh–Au": 2.78}, "neighbours": {"La": "5 Rh (1 at 2.68, 2 at 3.03 and 2 at 3.26 Å), 6 Au at 3.23 to 3.31 Å and 3 La (1 at 3.80 and 2 at 3.86 Å)", "Rh": "1 Rh at 2.62 Å, 5 La (1 at 2.68, 2 at 3.03 and 2 at 3.26 Å) and 3 Au (1 at 2.78 and 2 at 2.82 Å)", "Au1": "2 Rh at 2.78 Å, 6 Au (4 at 2.98 and 2 at 3.02 Å) and 4 La at 3.31 Å [cuboctahedron]", "Au2": "2 Rh at 2.82 Å, 5 Au (2 at 2.88, 2 at 2.98 and 1 at 3.02 Å) and 4 La (1 at 3.23, 2 at 3.27 and 1 at 3.30 Å)"}, "lowest_mixture_of_other_formulas": [{"formula": "LaAu3", "space_group": "P2_1/m", "share_of_atoms": 0.571, "formation_energy_eV_per_atom": -0.774, "structure_is_from": "our own calculations"}, {"formula": "LaRh2", "space_group": "Fd-3m", "share_of_atoms": 0.429, "formation_energy_eV_per_atom": -0.731, "structure_is_from": "the Materials Project"}], "energy_above_that_mixture_meV_per_atom": 77}, "structure": {"cell": {"a": 9.619, "b": 4.275, "c": 7.275, "beta": 97.34}, "sites": [["La", "4i", 0.3698, 0, 0.6756], ["Rh", "4i", 0.0894, 0, 0.6516], ["Au", "2a", 0, 0, 0], ["Au", "4i", 0.3133, 0, 0.1136]], "relaxed_in": "r²SCAN", "before_relaxation": {"source": "a calculated one from the Alexandria database", "space_group": "C2/m", "cell": {"a": 9.764, "b": 4.276, "c": 7.3, "beta": 97.09}, "sites": [["La", "4i", 0.3721, 0, 0.6756], ["Rh", "4i", 0.0898, 0, 0.6503], ["Au", "2a", 0, 0, 0], ["Au", "4i", 0.312, 0, 0.1154]]}}, "notes_on_the_results": {"notes": ["No lower state came from starting with parallel or opposed spins."]}, "run_times": {"relaxation_and_ground_state": ["The learned potential PET-MAD, first guess at the structure, which DFT may not use (7 atoms): 16 s on 4 vCPUs (AMD EPYC).", "r²SCAN single point, 10 runs (7 atoms): from 12 s (240 k-points, light settings) to 53 s (588 k-points) on 4 vCPUs (Intel Xeon), summing to 4.6 min.", "r²SCAN single point, 4 runs (14 atoms, 120 k-points, spin-polarised, light settings): 12 to 33 s each on 16 vCPUs, summing to 90 s.", "r²SCAN relaxation (7 atoms, 288 k-points, 8 steps): 47 s on 16 vCPUs (Intel Xeon).", "r²SCAN single point with band energies (7 atoms, 320 k-points, bands at 424 k-points): 15 s on 16 vCPUs (Intel Xeon).", "r²SCAN single point with density of states (7 atoms, 162 k-points, 1,296-point k-mesh for the density of states): 15 s on 16 vCPUs (Intel Xeon).", "r²SCAN+SOC single point with density of states (7 atoms, 162 k-points, 1,296-point k-mesh for the density of states): 28 s on 16 vCPUs (AMD EPYC).", "Together these used 71 vCPU-minutes."]}}